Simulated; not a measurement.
{"material": "amorphous Sr₀.₇Hf₀.₃O₁.₃ on GaN", "family": "amorphous insulators on GaN and silicon carbide", "design": {"channel": "GaN", "host": "Sr", "guest": "Hf", "share": 0.3, "nitrogen": 0}, "what": "one periodic stack of amorphous Sr₀.₇Hf₀.₃O₁.₃ and GaN(0001), with two interfaces", "formula": "Ga120Hf14Sr32H18N120O69", "method": "Quenched from the melt with the learned potential PET-MAD, and partly relaxed in r²SCAN with the channel's inner planes held. The barriers use this stack's line-up, HSE06 edges for the channel, and dielectric-dependent PBE0 edges for the vibrating glass. The channel is two mirrored halves, whose backs are capped with hydrogen and face each other across a gap.", "check_against_measurements": {"summary": "Barriers for holes were compared with 18 photoemission values from three groups, mostly of simple oxides on GaN. A change of insulator within one group's values was 0.63 eV off, against 1.03 eV for predicting no change, but among the metal oxides alone it was hardly better than predicting no change. Barriers for electrons failed the same check (1.6 eV off, no better than no change), and oxynitrides, the interface's own dipole and the other properties are unchecked.", "properties": {"barrier for holes": {"bar": "missed, with an error in a change of 0.63 eV, where 0.5 was allowed and predicting no change gives 1.03", "least_change_taken_as_resolved": "0.65 eV"}}, "failed": {"barrier for electrons": "an error in a change of 1.63 eV, against a bar of 0.50 and 1.60 for predicting no change"}}, "known_limit": "Against 12 measured cases on GaN and SiC, ten of this method's conduction edges were within about 0.8 eV, as often high as low. MgO's was about 3 eV too low, and that of an oxide of Al and Ti 1.5 eV too high. So a change in the barrier for electrons between insulators was no better than predicting none.", "caveats": ["By our own rule, a cell is partly crystallised if its cations' strongest Bragg peak is over half a perfect crystal's. Glassy ones have 0.15 to 0.4 of it, and some lie between.", "The hybrid's gaps of these glasses can miss those of real films by about 2 eV either way. Silica's is 9.9 eV against a measured 8.9 (Afanas'ev and Stesmans, 2000), and MgO's barriers on GaN are 2.3 eV for holes and 0.1 for electrons, against a measured 1.2 and 2.8 (Supardan and colleagues, 2019)."], "quench_ps": 13.8, "partly_crystallised": false, "strongest_bragg_peak_of_the_cations": 0.338, "barriers_ev": {"electrons": 1.867, "holes": 0.302}, "r2scan_gap_at_one_k_point_ev": 1.493, "largest_force_left_ev_angstrom": 0.072, "structure_from_learned_potential": {"lattice_angstrom": [[9.567, 5.524, 0.0], [-9.567, 5.524, 0.0], [0.0, 0.0, 49.432]], "sites_fractional": [["Ga", 0.9996, 0.4989, 0.559], ["Ga", 0.1646, 0.8279, 0.5721], ["Ga", 0.0132, 0.0028, 0.5703], ["Ga", 0.1668, 0.3428, 0.567], ["Ga", 0.3431, 0.6692, 0.5684], ["Ga", 0.3336, 0.1674, 0.5602], ["Ga", 0.4972, 0.4967, 0.5692], ["Ga", 0.669, 0.8352, 0.5618], ["Ga", 0.5021, 0.0114, 0.5698], ["Ga", 0.6754, 0.3336, 0.568], ["Ga", 0.8411, 0.6676, 0.5705], ["Ga", 0.8263, 0.1596, 0.5681], ["N", 0.1724, 0.6658, 0.5552], ["N", 0.3281, 0.9958, 0.5552], ["N", 0.1696, 0.176, 0.5542], ["N", 0.3368, 0.5015, 0.5538], ["N", 0.5041, 0.843, 0.555], ["N", 0.5058, 0.3342, 0.555], ["N", 0.6676, 0.6644, 0.5566], ["N", 0.8421, 0.9989, 0.5551], ["N", 0.6667, 0.1663, 0.5534], ["N", 0.8346, 0.5031, 0.5531], ["N", 0.0045, 0.8337, 0.5557], ["N", 0.994, 0.3273, 0.5539], ["Ga", 0.1697, 0.6694, 0.5149], ["Ga", 0.3325, 0.997, 0.515], ["Ga", 0.165, 0.1673, 0.5144], ["Ga", 0.334, 0.5003, 0.515], ["Ga", 0.4995, 0.8352, 0.5149], ["Ga", 0.5026, 0.3352, 0.5147], ["Ga", 0.6672, 0.6649, 0.5154], ["Ga", 0.8363, 0.0012, 0.515], ["Ga", 0.6663, 0.1663, 0.515], ["Ga", 0.8315, 0.5006, 0.514], ["Ga", 0.0009, 0.8333, 0.5164], ["Ga", 0.9989, 0.3305, 0.514], ["N", 0.0, 0.5, 0.5021], ["N", 0.1667, 0.8333, 0.5021], ["N", 0.0, 0.0, 0.5021], ["N", 0.1667, 0.3333, 0.5021], ["N", 0.3333, 0.6667, 0.5021], ["N", 0.3333, 0.1667, 0.5021], ["N", 0.5, 0.5, 0.5021], ["N", 0.6667, 0.8333, 0.5021], ["N", 0.5, 0.0, 0.5021], ["N", 0.6667, 0.3333, 0.5021], ["N", 0.8333, 0.6667, 0.5021], ["N", 0.8333, 0.1667, 0.5021], ["Ga", 0.0, 0.5, 0.4625], ["Ga", 0.1667, 0.8333, 0.4625], ["Ga", 0.0, 0.0, 0.4625], ["Ga", 0.1667, 0.3333, 0.4625], ["Ga", 0.3333, 0.6667, 0.4625], ["Ga", 0.3333, 0.1667, 0.4625], ["Ga", 0.5, 0.5, 0.4625], ["Ga", 0.6667, 0.8333, 0.4625], ["Ga", 0.5, 0.0, 0.4625], ["Ga", 0.6667, 0.3333, 0.4625], ["Ga", 0.8333, 0.6667, 0.4625], ["Ga", 0.8333, 0.1667, 0.4625], ["N", 0.1667, 0.6667, 0.4496], ["N", 0.3333, 1.0, 0.4496], ["N", 0.1667, 0.1667, 0.4496], ["N", 0.3333, 0.5, 0.4496], ["N", 0.5, 0.8333, 0.4496], ["N", 0.5, 0.3333, 0.4496], ["N", 0.6667, 0.6667, 0.4496], ["N", 0.8333, 1.0, 0.4496], ["N", 0.6667, 0.1667, 0.4496], ["N", 0.8333, 0.5, 0.4496], ["N", 0.0, 0.8333, 0.4496], ["N", 1.0, 0.3333, 0.4496], ["Ga", 0.1667, 0.6667, 0.41], ["Ga", 0.3333, 1.0, 0.41], ["Ga", 0.1667, 0.1667, 0.41], ["Ga", 0.3333, 0.5, 0.41], ["Ga", 0.5, 0.8333, 0.41], ["Ga", 0.5, 0.3333, 0.41], ["Ga", 0.6667, 0.6667, 0.41], ["Ga", 0.8333, 1.0, 0.41], ["Ga", 0.6667, 0.1667, 0.41], ["Ga", 0.8333, 0.5, 0.41], ["Ga", 0.0, 0.8333, 0.41], ["Ga", 1.0, 0.3333, 0.41], ["N", 0.0, 0.5, 0.397], ["N", 0.1667, 0.8333, 0.397], ["N", 0.0, 0.0, 0.397], ["N", 0.1667, 0.3333, 0.397], ["N", 0.3333, 0.6667, 0.397], ["N", 0.3333, 0.1667, 0.397], ["N", 0.5, 0.5, 0.397], ["N", 0.6667, 0.8333, 0.397], ["N", 0.5, 0.0, 0.397], ["N", 0.6667, 0.3333, 0.397], ["N", 0.8333, 0.6667, 0.397], ["N", 0.8333, 0.1667, 0.397], ["Ga", 0.0, 0.5, 0.3574], ["Ga", 0.1667, 0.8333, 0.3574], ["Ga", 0.0, 0.0, 0.3574], ["Ga", 0.1667, 0.3333, 0.3574], ["Ga", 0.3333, 0.6667, 0.3574], ["Ga", 0.3333, 0.1667, 0.3574], ["Ga", 0.5, 0.5, 0.3574], ["Ga", 0.6667, 0.8333, 0.3574], ["Ga", 0.5, 0.0, 0.3574], ["Ga", 0.6667, 0.3333, 0.3574], ["Ga", 0.8333, 0.6667, 0.3574], ["Ga", 0.8333, 0.1667, 0.3574], ["N", 0.1667, 0.6667, 0.3445], ["N", 0.3333, 1.0, 0.3445], ["N", 0.1667, 0.1667, 0.3445], ["N", 0.3333, 0.5, 0.3445], ["N", 0.5, 0.8333, 0.3445], ["N", 0.5, 0.3333, 0.3445], ["N", 0.6667, 0.6667, 0.3445], ["N", 0.8333, 1.0, 0.3445], ["N", 0.6667, 0.1667, 0.3445], ["N", 0.8333, 0.5, 0.3445], ["N", 0.0, 0.8333, 0.3445], ["N", 1.0, 0.3333, 0.3445], ["H", 0.3333, 1.0, 0.3239], ["H", 0.1667, 0.1667, 0.3239], ["H", 0.3333, 0.5, 0.3239], ["H", 0.5, 0.8333, 0.3239], ["H", 0.6667, 0.6667, 0.3239], ["H", 0.6667, 0.1667, 0.3239], ["H", 0.8333, 0.5, 0.3239], ["H", 0.0, 0.8333, 0.3239], ["H", 1.0, 0.3333, 0.3239], ["Ga", 0.9865, 0.4896, 0.9985], ["Ga", 0.1602, 0.8262, 0.9988], ["Ga", 0.9951, 0.9964, 0.0006], ["Ga", 0.1593, 0.3327, 0.9995], ["Ga", 0.3298, 0.6654, 0.9999], ["Ga", 0.3264, 0.1715, 0.9999], ["Ga", 0.4927, 0.5021, 0.0009], ["Ga", 0.6649, 0.8278, 0.0011], ["Ga", 0.5003, 0.0007, 0.0079], ["Ga", 0.6568, 0.3416, 0.9981], ["Ga", 0.8314, 0.6648, 0.9981], ["Ga", 0.828, 0.1588, 0.9993], ["N", 0.1596, 0.6609, 0.012], ["N", 0.3298, 0.0002, 0.0111], ["N", 0.1597, 0.1644, 0.0132], ["N", 0.3247, 0.4988, 0.0136], ["N", 0.4988, 0.8326, 0.0138], ["N", 0.4912, 0.3332, 0.0135], ["N", 0.665, 0.6624, 0.0134], ["N", 0.8293, 0.9953, 0.0137], ["N", 0.6645, 0.1729, 0.0118], ["N", 0.8257, 0.4978, 0.0127], ["N", 0.9989, 0.832, 0.0128], ["N", 0.9907, 0.3263, 0.013], ["Ga", 0.1652, 0.6652, 0.0518], ["Ga", 0.3305, 0.0, 0.0529], ["Ga", 0.1655, 0.1668, 0.0525], ["Ga", 0.332, 0.4993, 0.0527], ["Ga", 0.5, 0.8309, 0.0537], ["Ga", 0.4997, 0.3337, 0.0525], ["Ga", 0.6674, 0.6655, 0.0525], ["Ga", 0.8334, 0.9997, 0.0528], ["Ga", 0.6698, 0.1709, 0.0527], ["Ga", 0.8329, 0.5004, 0.0519], ["Ga", 0.9992, 0.8327, 0.0522], ["Ga", 0.9995, 0.333, 0.0521], ["N", 0.0, 0.5, 0.0655], ["N", 0.1667, 0.8333, 0.0655], ["N", 0.0, 0.0, 0.0655], ["N", 0.1667, 0.3333, 0.0655], ["N", 0.3333, 0.6667, 0.0655], ["N", 0.3333, 0.1667, 0.0655], ["N", 0.5, 0.5, 0.0655], ["N", 0.6667, 0.8333, 0.0655], ["N", 0.5, 0.0, 0.0655], ["N", 0.6667, 0.3333, 0.0655], ["N", 0.8333, 0.6667, 0.0655], ["N", 0.8333, 0.1667, 0.0655], ["Ga", 0.0, 0.5, 0.1051], ["Ga", 0.1667, 0.8333, 0.1051], ["Ga", 0.0, 0.0, 0.1051], ["Ga", 0.1667, 0.3333, 0.1051], ["Ga", 0.3333, 0.6667, 0.1051], ["Ga", 0.3333, 0.1667, 0.1051], ["Ga", 0.5, 0.5, 0.1051], ["Ga", 0.6667, 0.8333, 0.1051], ["Ga", 0.5, 0.0, 0.1051], ["Ga", 0.6667, 0.3333, 0.1051], ["Ga", 0.8333, 0.6667, 0.1051], ["Ga", 0.8333, 0.1667, 0.1051], ["N", 0.1667, 0.6667, 0.118], ["N", 0.3333, 1.0, 0.118], ["N", 0.1667, 0.1667, 0.118], ["N", 0.3333, 0.5, 0.118], ["N", 0.5, 0.8333, 0.118], ["N", 0.5, 0.3333, 0.118], ["N", 0.6667, 0.6667, 0.118], ["N", 0.8333, 1.0, 0.118], ["N", 0.6667, 0.1667, 0.118], ["N", 0.8333, 0.5, 0.118], ["N", 0.0, 0.8333, 0.118], ["N", 1.0, 0.3333, 0.118], ["Ga", 0.1667, 0.6667, 0.1576], ["Ga", 0.3333, 1.0, 0.1576], ["Ga", 0.1667, 0.1667, 0.1576], ["Ga", 0.3333, 0.5, 0.1576], ["Ga", 0.5, 0.8333, 0.1576], ["Ga", 0.5, 0.3333, 0.1576], ["Ga", 0.6667, 0.6667, 0.1576], ["Ga", 0.8333, 1.0, 0.1576], ["Ga", 0.6667, 0.1667, 0.1576], ["Ga", 0.8333, 0.5, 0.1576], ["Ga", 0.0, 0.8333, 0.1576], ["Ga", 1.0, 0.3333, 0.1576], ["N", 0.0, 0.5, 0.1706], ["N", 0.1667, 0.8333, 0.1706], ["N", 0.0, 0.0, 0.1706], ["N", 0.1667, 0.3333, 0.1706], ["N", 0.3333, 0.6667, 0.1706], ["N", 0.3333, 0.1667, 0.1706], ["N", 0.5, 0.5, 0.1706], ["N", 0.6667, 0.8333, 0.1706], ["N", 0.5, 0.0, 0.1706], ["N", 0.6667, 0.3333, 0.1706], ["N", 0.8333, 0.6667, 0.1706], ["N", 0.8333, 0.1667, 0.1706], ["Ga", 0.0, 0.5, 0.2102], ["Ga", 0.1667, 0.8333, 0.2102], ["Ga", 0.0, 0.0, 0.2102], ["Ga", 0.1667, 0.3333, 0.2102], ["Ga", 0.3333, 0.6667, 0.2102], ["Ga", 0.3333, 0.1667, 0.2102], ["Ga", 0.5, 0.5, 0.2102], ["Ga", 0.6667, 0.8333, 0.2102], ["Ga", 0.5, 0.0, 0.2102], ["Ga", 0.6667, 0.3333, 0.2102], ["Ga", 0.8333, 0.6667, 0.2102], ["Ga", 0.8333, 0.1667, 0.2102], ["N", 0.1667, 0.6667, 0.2231], ["N", 0.3333, 1.0, 0.2231], ["N", 0.1667, 0.1667, 0.2231], ["N", 0.3333, 0.5, 0.2231], ["N", 0.5, 0.8333, 0.2231], ["N", 0.5, 0.3333, 0.2231], ["N", 0.6667, 0.6667, 0.2231], ["N", 0.8333, 1.0, 0.2231], ["N", 0.6667, 0.1667, 0.2231], ["N", 0.8333, 0.5, 0.2231], ["N", 0.0, 0.8333, 0.2231], ["N", 1.0, 0.3333, 0.2231], ["H", 0.3333, 1.0, 0.2437], ["H", 0.1667, 0.1667, 0.2437], ["H", 0.3333, 0.5, 0.2437], ["H", 0.5, 0.8333, 0.2437], ["H", 0.6667, 0.6667, 0.2437], ["H", 0.6667, 0.1667, 0.2437], ["H", 0.8333, 0.5, 0.2437], ["H", 0.0, 0.8333, 0.2437], ["H", 1.0, 0.3333, 0.2437], ["O", 0.6139, 0.885, 0.919], ["O", 0.367, 0.8566, 0.8031], ["O", 0.2297, 0.0419, 0.7192], ["O", 0.4725, 0.5098, 0.9643], ["O", 0.1436, 0.3147, 0.9629], ["Sr", 0.787, 0.6381, 0.7091], ["O", 0.7206, 0.3442, 0.6031], ["O", 0.5499, 0.1465, 0.7706], ["O", 0.7285, 0.5536, 0.8668], ["O", 0.0274, 0.5985, 0.813], ["O", 0.2777, 0.5936, 0.6531], ["Sr", 0.3236, 0.4707, 0.8808], ["Sr", 0.2863, 0.1167, 0.8775], ["Hf", 0.5963, 0.5646, 0.8387], ["O", 0.7824, 0.1005, 0.9639], ["Hf", 0.7938, 0.958, 0.9387], ["Sr", 0.2591, 0.2652, 0.8135], ["O", 0.5661, 0.2416, 0.6531], ["O", 0.2793, 0.292, 0.9135], ["O", 0.0965, 0.0159, 0.8446], ["Sr", 0.3787, 0.8397, 0.6342], ["O", 0.016, 0.7017, 0.909], ["O", 0.494, 0.0532, 0.6052], ["Hf", 0.7264, 0.1943, 0.7539], ["O", 0.7781, 0.7292, 0.8244], ["Sr", 0.8701, 0.8583, 0.8684], ["Sr", 0.5908, 0.0565, 0.8178], ["O", 0.5482, 0.4893, 0.8003], ["O", 0.2657, 0.9521, 0.6655], ["Hf", 0.3178, 0.4844, 0.6263], ["O", 0.0318, 0.2478, 0.8057], ["O", 0.7522, 0.9917, 0.8524], ["O", 0.6623, 0.8025, 0.9644], ["O", 0.9795, 0.0727, 0.7361], ["O", 0.1495, 0.3921, 0.6026], ["Sr", 0.2941, 0.6314, 0.8189], ["O", 0.3, 0.4831, 0.7858], ["O", 0.8742, 0.8491, 0.768], ["O", 0.6908, 0.286, 0.7208], ["O", 0.7953, 0.1196, 0.6036], ["O", 0.0744, 0.0352, 0.6049], ["Sr", 0.8135, 0.609, 0.7853], ["Hf", 0.965, 0.385, 0.8123], ["Hf", 0.7499, 0.9111, 0.7465], ["O", 0.7926, 0.2974, 0.833], ["O", 0.267, 0.3169, 0.6499], ["Hf", 0.0684, 0.9636, 0.7485], ["O", 0.4656, 0.4553, 0.6055], ["O", 0.5291, 0.539, 0.9154], ["O", 0.8458, 0.8282, 0.9174], ["O", 0.857, 0.652, 0.6062], ["O", 0.1642, 0.0103, 0.9203], ["O", 0.1831, 0.0506, 0.781], ["Sr", 0.1348, 0.1868, 0.6943], ["Sr", 0.5198, 0.8633, 0.8749], ["Sr", 0.885, 0.989, 0.8104], ["Sr", 0.7335, 0.8824, 0.671], ["Sr", 0.3315, 0.1404, 0.6331], ["O", 0.5525, 0.7502, 0.7599], ["Sr", 0.9096, 0.4049, 0.6936], ["O", 0.1708, 0.7946, 0.6076], ["Sr", 0.3737, 0.0207, 0.9402], ["O", 0.9579, 0.4589, 0.9627], ["Sr", 0.7779, 0.2804, 0.9387], ["O", 0.3536, 0.6589, 0.9086], ["Sr", 0.5293, 0.076, 0.6913], ["O", 0.8976, 0.3578, 0.7717], ["O", 0.315, 0.1842, 0.9621], ["Sr", 0.1472, 0.6087, 0.9363], ["Hf", 0.6843, 0.1833, 0.6302], ["O", 0.7395, 0.0409, 0.7783], ["Sr", 0.9905, 0.8347, 0.6396], ["Hf", 0.4847, 0.548, 0.7652], ["Sr", 0.9999, 0.1801, 0.631], ["O", 0.9855, 0.9902, 0.9622], ["O", 0.4462, 0.036, 0.8595], ["Hf", 0.1717, 0.8356, 0.6986], ["O", 0.4306, 0.3579, 0.8516], ["O", 0.0978, 0.4418, 0.8487], ["Hf", 0.1245, 0.1683, 0.9382], ["O", 0.8349, 0.3668, 0.8943], ["O", 0.6206, 0.3472, 0.9614], ["Sr", 0.31, 0.5731, 0.7011], ["O", 0.0319, 0.6649, 0.6768], ["O", 0.875, 0.3176, 0.6481], ["O", 0.9749, 0.0185, 0.6645], ["O", 0.0908, 0.3808, 0.709], ["Sr", 0.6611, 0.487, 0.6337], ["O", 0.6137, 0.0064, 0.654], ["O", 0.356, 0.6914, 0.9634], ["Sr", 0.4705, 0.2701, 0.7408], ["Sr", 0.1777, 0.8858, 0.8158], ["Sr", 0.1056, 0.323, 0.7558], ["Hf", 0.4562, 0.355, 0.9382], ["Sr", 0.0341, 0.5543, 0.6303], ["O", 0.0259, 0.7796, 0.7304], ["Sr", 0.9106, 0.2186, 0.8717], ["O", 0.5078, 0.2405, 0.9137], ["O", 0.6682, 0.0271, 0.7276], ["O", 0.7491, 0.6774, 0.6628], ["Sr", 0.9615, 0.5623, 0.865], ["Sr", 0.4306, 0.8834, 0.7574], ["O", 0.8632, 0.6809, 0.9618], ["Hf", 0.4927, 0.6789, 0.9377], ["O", 0.484, 0.6521, 0.8491], ["O", 0.3589, 0.4198, 0.7353], ["O", 0.7194, 0.8022, 0.7142], ["O", 0.9515, 0.1275, 0.9166], ["Hf", 0.0118, 0.8287, 0.9375], ["O", 0.3205, 0.8046, 0.7116], ["O", 0.3941, 0.6729, 0.6032], ["Sr", 0.6165, 0.2902, 0.8685], ["O", 0.6386, 0.5186, 0.7489], ["O", 0.1706, 0.8308, 0.9613], ["Sr", 0.7593, 0.557, 0.9172]]}, "structure_after_r2scan": {"lattice_angstrom": [[9.567, 5.524, 0.0], [-9.567, 5.524, 0.0], [0.0, 0.0, 49.432]], "sites_fractional": [["Ga", 0.0002, 0.499, 0.5602], ["Ga", 0.1668, 0.8282, 0.5724], ["Ga", 0.0138, 0.0023, 0.5705], ["Ga", 0.1683, 0.3425, 0.5669], ["Ga", 0.3448, 0.6695, 0.5685], ["Ga", 0.3343, 0.1677, 0.5608], ["Ga", 0.4999, 0.4979, 0.5691], ["Ga", 0.6688, 0.8353, 0.5628], ["Ga", 0.5039, 0.0124, 0.5699], ["Ga", 0.6769, 0.3342, 0.5684], ["Ga", 0.8428, 0.6686, 0.5709], ["Ga", 0.8282, 0.1599, 0.5684], ["N", 0.1733, 0.6653, 0.5553], ["N", 0.3302, 0.997, 0.5553], ["N", 0.1702, 0.1756, 0.5542], ["N", 0.3384, 0.5016, 0.5537], ["N", 0.505, 0.8438, 0.5549], ["N", 0.5068, 0.3341, 0.555], ["N", 0.6694, 0.6659, 0.5564], ["N", 0.8421, 0.9983, 0.5552], ["N", 0.6689, 0.1672, 0.5536], ["N", 0.836, 0.5038, 0.5533], ["N", 0.0066, 0.8341, 0.5557], ["N", 0.9957, 0.3284, 0.554], ["Ga", 0.1695, 0.669, 0.5152], ["Ga", 0.3325, 0.9971, 0.5154], ["Ga", 0.1652, 0.1674, 0.5146], ["Ga", 0.3342, 0.5004, 0.5151], ["Ga", 0.4999, 0.8355, 0.5152], ["Ga", 0.5027, 0.3351, 0.515], ["Ga", 0.6676, 0.6654, 0.5157], ["Ga", 0.8361, 0.0009, 0.5154], ["Ga", 0.6665, 0.1664, 0.5153], ["Ga", 0.8319, 0.5008, 0.5144], ["Ga", 0.0012, 0.8333, 0.5166], ["Ga", 0.9988, 0.3309, 0.5144], ["N", 0.0, 0.5, 0.5021], ["N", 0.1667, 0.8333, 0.5021], ["N", 0.0, 0.0, 0.5021], ["N", 0.1667, 0.3333, 0.5021], ["N", 0.3333, 0.6667, 0.5021], ["N", 0.3333, 0.1667, 0.5021], ["N", 0.5, 0.5, 0.5021], ["N", 0.6667, 0.8333, 0.5021], ["N", 0.5, 0.0, 0.5021], ["N", 0.6667, 0.3333, 0.5021], ["N", 0.8333, 0.6667, 0.5021], ["N", 0.8333, 0.1667, 0.5021], ["Ga", 0.0, 0.5, 0.4625], ["Ga", 0.1667, 0.8333, 0.4625], ["Ga", 0.0, 0.0, 0.4625], ["Ga", 0.1667, 0.3333, 0.4625], ["Ga", 0.3333, 0.6667, 0.4625], ["Ga", 0.3333, 0.1667, 0.4625], ["Ga", 0.5, 0.5, 0.4625], ["Ga", 0.6667, 0.8333, 0.4625], ["Ga", 0.5, 0.0, 0.4625], ["Ga", 0.6667, 0.3333, 0.4625], ["Ga", 0.8333, 0.6667, 0.4625], ["Ga", 0.8333, 0.1667, 0.4625], ["N", 0.1667, 0.6667, 0.4496], ["N", 0.3333, 1.0, 0.4496], ["N", 0.1667, 0.1667, 0.4496], ["N", 0.3333, 0.5, 0.4496], ["N", 0.5, 0.8333, 0.4496], ["N", 0.5, 0.3333, 0.4496], ["N", 0.6667, 0.6667, 0.4496], ["N", 0.8333, 1.0, 0.4496], ["N", 0.6667, 0.1667, 0.4496], ["N", 0.8333, 0.5, 0.4496], ["N", 0.0, 0.8333, 0.4496], ["N", 1.0, 0.3333, 0.4496], ["Ga", 0.1667, 0.6667, 0.41], ["Ga", 0.3333, 1.0, 0.41], ["Ga", 0.1667, 0.1667, 0.41], ["Ga", 0.3333, 0.5, 0.41], ["Ga", 0.5, 0.8333, 0.41], ["Ga", 0.5, 0.3333, 0.41], ["Ga", 0.6667, 0.6667, 0.41], ["Ga", 0.8333, 1.0, 0.41], ["Ga", 0.6667, 0.1667, 0.41], ["Ga", 0.8333, 0.5, 0.41], ["Ga", 0.0, 0.8333, 0.41], ["Ga", 1.0, 0.3333, 0.41], ["N", 0.0, 0.5, 0.397], ["N", 0.1667, 0.8333, 0.397], ["N", 0.0, 0.0, 0.397], ["N", 0.1667, 0.3333, 0.397], ["N", 0.3333, 0.6667, 0.397], ["N", 0.3333, 0.1667, 0.397], ["N", 0.5, 0.5, 0.397], ["N", 0.6667, 0.8333, 0.397], ["N", 0.5, 0.0, 0.397], ["N", 0.6667, 0.3333, 0.397], ["N", 0.8333, 0.6667, 0.397], ["N", 0.8333, 0.1667, 0.397], ["Ga", 0.0, 0.5, 0.3574], ["Ga", 0.1667, 0.8333, 0.3574], ["Ga", 0.0, 0.0, 0.3574], ["Ga", 0.1667, 0.3333, 0.3574], ["Ga", 0.3333, 0.6667, 0.3574], ["Ga", 0.3333, 0.1667, 0.3574], ["Ga", 0.5, 0.5, 0.3574], ["Ga", 0.6667, 0.8333, 0.3574], ["Ga", 0.5, 0.0, 0.3574], ["Ga", 0.6667, 0.3333, 0.3574], ["Ga", 0.8333, 0.6667, 0.3574], ["Ga", 0.8333, 0.1667, 0.3574], ["N", 0.1667, 0.6667, 0.3445], ["N", 0.3333, 1.0, 0.3445], ["N", 0.1667, 0.1667, 0.3445], ["N", 0.3333, 0.5, 0.3445], ["N", 0.5, 0.8333, 0.3445], ["N", 0.5, 0.3333, 0.3445], ["N", 0.6667, 0.6667, 0.3445], ["N", 0.8333, 1.0, 0.3445], ["N", 0.6667, 0.1667, 0.3445], ["N", 0.8333, 0.5, 0.3445], ["N", 0.0, 0.8333, 0.3445], ["N", 1.0, 0.3333, 0.3445], ["H", 0.3333, 1.0, 0.3239], ["H", 0.1667, 0.1667, 0.3239], ["H", 0.3333, 0.5, 0.3239], ["H", 0.5, 0.8333, 0.3239], ["H", 0.6667, 0.6667, 0.3239], ["H", 0.6667, 0.1667, 0.3239], ["H", 0.8333, 0.5, 0.3239], ["H", 0.0, 0.8333, 0.3239], ["H", 1.0, 0.3333, 0.3239], ["Ga", 0.9896, 0.4915, 0.9984], ["Ga", 0.1629, 0.8281, 0.9987], ["Ga", 0.9978, 0.998, 0.0005], ["Ga", 0.1617, 0.3339, 0.9997], ["Ga", 0.3323, 0.6664, 0.9998], ["Ga", 0.3294, 0.1736, 0.9997], ["Ga", 0.4949, 0.5031, 0.0008], ["Ga", 0.6677, 0.8292, 0.0009], ["Ga", 0.5025, 0.0014, 0.0078], ["Ga", 0.6596, 0.3424, 0.9981], ["Ga", 0.8343, 0.6663, 0.9977], ["Ga", 0.8302, 0.1601, 0.9993], ["N", 0.1625, 0.6627, 0.012], ["N", 0.3323, 0.0019, 0.0114], ["N", 0.1625, 0.1658, 0.0132], ["N", 0.3273, 0.5001, 0.0137], ["N", 0.5013, 0.8334, 0.0137], ["N", 0.494, 0.3349, 0.0135], ["N", 0.6675, 0.6637, 0.0133], ["N", 0.8317, 0.9964, 0.0137], ["N", 0.6667, 0.1738, 0.0121], ["N", 0.8284, 0.4995, 0.0127], ["N", 0.0011, 0.8333, 0.0127], ["N", 0.993, 0.3276, 0.0131], ["Ga", 0.1654, 0.6653, 0.0516], ["Ga", 0.3305, 0.0002, 0.0526], ["Ga", 0.1657, 0.1669, 0.0523], ["Ga", 0.3321, 0.4994, 0.0525], ["Ga", 0.5002, 0.8309, 0.0534], ["Ga", 0.4998, 0.334, 0.0524], ["Ga", 0.6677, 0.6656, 0.0523], ["Ga", 0.8337, 0.9998, 0.0526], ["Ga", 0.6699, 0.1711, 0.0526], ["Ga", 0.833, 0.5006, 0.0517], ["Ga", 0.9992, 0.8327, 0.052], ["Ga", 0.9996, 0.3331, 0.052], ["N", 0.0, 0.5, 0.0655], ["N", 0.1667, 0.8333, 0.0655], ["N", 0.0, 0.0, 0.0655], ["N", 0.1667, 0.3333, 0.0655], ["N", 0.3333, 0.6667, 0.0655], ["N", 0.3333, 0.1667, 0.0655], ["N", 0.5, 0.5, 0.0655], ["N", 0.6667, 0.8333, 0.0655], ["N", 0.5, 0.0, 0.0655], ["N", 0.6667, 0.3333, 0.0655], ["N", 0.8333, 0.6667, 0.0655], ["N", 0.8333, 0.1667, 0.0655], ["Ga", 0.0, 0.5, 0.1051], ["Ga", 0.1667, 0.8333, 0.1051], ["Ga", 0.0, 0.0, 0.1051], ["Ga", 0.1667, 0.3333, 0.1051], ["Ga", 0.3333, 0.6667, 0.1051], ["Ga", 0.3333, 0.1667, 0.1051], ["Ga", 0.5, 0.5, 0.1051], ["Ga", 0.6667, 0.8333, 0.1051], ["Ga", 0.5, 0.0, 0.1051], ["Ga", 0.6667, 0.3333, 0.1051], ["Ga", 0.8333, 0.6667, 0.1051], ["Ga", 0.8333, 0.1667, 0.1051], ["N", 0.1667, 0.6667, 0.118], ["N", 0.3333, 1.0, 0.118], ["N", 0.1667, 0.1667, 0.118], ["N", 0.3333, 0.5, 0.118], ["N", 0.5, 0.8333, 0.118], ["N", 0.5, 0.3333, 0.118], ["N", 0.6667, 0.6667, 0.118], ["N", 0.8333, 1.0, 0.118], ["N", 0.6667, 0.1667, 0.118], ["N", 0.8333, 0.5, 0.118], ["N", 0.0, 0.8333, 0.118], ["N", 1.0, 0.3333, 0.118], ["Ga", 0.1667, 0.6667, 0.1576], ["Ga", 0.3333, 1.0, 0.1576], ["Ga", 0.1667, 0.1667, 0.1576], ["Ga", 0.3333, 0.5, 0.1576], ["Ga", 0.5, 0.8333, 0.1576], ["Ga", 0.5, 0.3333, 0.1576], ["Ga", 0.6667, 0.6667, 0.1576], ["Ga", 0.8333, 1.0, 0.1576], ["Ga", 0.6667, 0.1667, 0.1576], ["Ga", 0.8333, 0.5, 0.1576], ["Ga", 0.0, 0.8333, 0.1576], ["Ga", 1.0, 0.3333, 0.1576], ["N", 0.0, 0.5, 0.1706], ["N", 0.1667, 0.8333, 0.1706], ["N", 0.0, 0.0, 0.1706], ["N", 0.1667, 0.3333, 0.1706], ["N", 0.3333, 0.6667, 0.1706], ["N", 0.3333, 0.1667, 0.1706], ["N", 0.5, 0.5, 0.1706], ["N", 0.6667, 0.8333, 0.1706], ["N", 0.5, 0.0, 0.1706], ["N", 0.6667, 0.3333, 0.1706], ["N", 0.8333, 0.6667, 0.1706], ["N", 0.8333, 0.1667, 0.1706], ["Ga", 0.0, 0.5, 0.2102], ["Ga", 0.1667, 0.8333, 0.2102], ["Ga", 0.0, 0.0, 0.2102], ["Ga", 0.1667, 0.3333, 0.2102], ["Ga", 0.3333, 0.6667, 0.2102], ["Ga", 0.3333, 0.1667, 0.2102], ["Ga", 0.5, 0.5, 0.2102], ["Ga", 0.6667, 0.8333, 0.2102], ["Ga", 0.5, 0.0, 0.2102], ["Ga", 0.6667, 0.3333, 0.2102], ["Ga", 0.8333, 0.6667, 0.2102], ["Ga", 0.8333, 0.1667, 0.2102], ["N", 0.1667, 0.6667, 0.2231], ["N", 0.3333, 1.0, 0.2231], ["N", 0.1667, 0.1667, 0.2231], ["N", 0.3333, 0.5, 0.2231], ["N", 0.5, 0.8333, 0.2231], ["N", 0.5, 0.3333, 0.2231], ["N", 0.6667, 0.6667, 0.2231], ["N", 0.8333, 1.0, 0.2231], ["N", 0.6667, 0.1667, 0.2231], ["N", 0.8333, 0.5, 0.2231], ["N", 0.0, 0.8333, 0.2231], ["N", 1.0, 0.3333, 0.2231], ["H", 0.3333, 1.0, 0.2437], ["H", 0.1667, 0.1667, 0.2437], ["H", 0.3333, 0.5, 0.2437], ["H", 0.5, 0.8333, 0.2437], ["H", 0.6667, 0.6667, 0.2437], ["H", 0.6667, 0.1667, 0.2437], ["H", 0.8333, 0.5, 0.2437], ["H", 0.0, 0.8333, 0.2437], ["H", 1.0, 0.3333, 0.2437], ["O", 0.6194, 0.8908, 0.9192], ["O", 0.4045, 0.8619, 0.8022], ["O", 0.2721, 0.0473, 0.7194], ["O", 0.4751, 0.5103, 0.9645], ["O", 0.1474, 0.317, 0.9633], ["Sr", 0.8186, 0.6395, 0.709], ["O", 0.7238, 0.3465, 0.6034], ["O", 0.5794, 0.1401, 0.7704], ["O", 0.7455, 0.559, 0.866], ["O", 0.0476, 0.5979, 0.8131], ["O", 0.2796, 0.5924, 0.6519], ["Sr", 0.3371, 0.4791, 0.8801], ["Sr", 0.3003, 0.1333, 0.8781], ["Hf", 0.6159, 0.5744, 0.8381], ["O", 0.7837, 0.1022, 0.9641], ["Hf", 0.8001, 0.9626, 0.9383], ["Sr", 0.298, 0.2931, 0.8119], ["O", 0.5736, 0.2429, 0.6533], ["O", 0.2879, 0.3005, 0.9139], ["O", 0.1163, 0.0262, 0.8449], ["Sr", 0.392, 0.843, 0.6347], ["O", 0.0265, 0.7088, 0.9089], ["O", 0.4996, 0.055, 0.6054], ["Hf", 0.7565, 0.1978, 0.7531], ["O", 0.795, 0.7403, 0.8247], ["Sr", 0.8899, 0.8644, 0.8684], ["Sr", 0.6297, 0.0569, 0.8165], ["O", 0.565, 0.4907, 0.8005], ["O", 0.2776, 0.9511, 0.6655], ["Hf", 0.3251, 0.4851, 0.6257], ["O", 0.0669, 0.2657, 0.8054], ["O", 0.7724, 0.0003, 0.853], ["O", 0.6695, 0.8059, 0.9643], ["O", 0.0289, 0.0902, 0.7374], ["O", 0.1555, 0.3894, 0.6027], ["Sr", 0.3093, 0.6361, 0.8181], ["O", 0.3346, 0.5049, 0.784], ["O", 0.9278, 0.8747, 0.771], ["O", 0.7107, 0.2877, 0.7212], ["O", 0.8019, 0.1217, 0.6038], ["O", 0.0766, 0.035, 0.6049], ["Sr", 0.855, 0.6327, 0.7864], ["Hf", 0.9851, 0.3895, 0.8118], ["Hf", 0.799, 0.928, 0.7478], ["O", 0.8131, 0.299, 0.8328], ["O", 0.2843, 0.3247, 0.65], ["Hf", 0.116, 0.9811, 0.7498], ["O", 0.475, 0.4588, 0.6053], ["O", 0.5412, 0.5458, 0.9159], ["O", 0.8529, 0.8332, 0.9173], ["O", 0.861, 0.6572, 0.6064], ["O", 0.1708, 0.0158, 0.9202], ["O", 0.2455, 0.0868, 0.78], ["Sr", 0.1642, 0.1902, 0.6944], ["Sr", 0.5368, 0.87, 0.8739], ["Sr", 0.9267, 0.0069, 0.8118], ["Sr", 0.753, 0.8957, 0.6751], ["Sr", 0.3402, 0.1398, 0.6337], ["O", 0.6004, 0.7665, 0.7596], ["Sr", 0.9289, 0.4007, 0.6942], ["O", 0.1787, 0.7958, 0.6078], ["Sr", 0.3803, 0.0249, 0.9396], ["O", 0.9654, 0.4626, 0.9627], ["Sr", 0.7866, 0.2847, 0.9381], ["O", 0.3626, 0.6645, 0.9085], ["Sr", 0.5414, 0.084, 0.6919], ["O", 0.924, 0.3639, 0.771], ["O", 0.3213, 0.1881, 0.9621], ["Sr", 0.1532, 0.6108, 0.9356], ["Hf", 0.6926, 0.1865, 0.6306], ["O", 0.7833, 0.0568, 0.7784], ["Sr", 0.9967, 0.8381, 0.6405], ["Hf", 0.5206, 0.5622, 0.7643], ["Sr", 0.0065, 0.1823, 0.6318], ["O", 0.992, 0.9943, 0.9623], ["O", 0.451, 0.0424, 0.8553], ["Hf", 0.1955, 0.8364, 0.6994], ["O", 0.4491, 0.3686, 0.8522], ["O", 0.1166, 0.4472, 0.8498], ["Hf", 0.1322, 0.1733, 0.9383], ["O", 0.849, 0.3754, 0.894], ["O", 0.6245, 0.3454, 0.9615], ["Sr", 0.3312, 0.5695, 0.6992], ["O", 0.0438, 0.6647, 0.6789], ["O", 0.8827, 0.3207, 0.6482], ["O", 0.9937, 0.0273, 0.665], ["O", 0.1149, 0.3794, 0.708], ["Sr", 0.6682, 0.4916, 0.6347], ["O", 0.6266, 0.0125, 0.6545], ["O", 0.3615, 0.6936, 0.9635], ["Sr", 0.4973, 0.2744, 0.7445], ["Sr", 0.2587, 0.9441, 0.8185], ["Sr", 0.1372, 0.3377, 0.7556], ["Hf", 0.4659, 0.3605, 0.9378], ["Sr", 0.0467, 0.5617, 0.6326], ["O", 0.0631, 0.7915, 0.7322], ["Sr", 0.9299, 0.2286, 0.8721], ["O", 0.5165, 0.2453, 0.9128], ["O", 0.7124, 0.0354, 0.7266], ["O", 0.7613, 0.686, 0.6635], ["Sr", 0.9813, 0.5704, 0.8641], ["Sr", 0.4627, 0.8814, 0.7564], ["O", 0.8698, 0.6837, 0.9616], ["Hf", 0.4997, 0.6833, 0.9376], ["O", 0.5021, 0.6601, 0.8491], ["O", 0.3952, 0.4361, 0.7343], ["O", 0.7852, 0.8219, 0.7162], ["O", 0.9585, 0.1346, 0.9173], ["Hf", 0.0182, 0.8327, 0.9372], ["O", 0.347, 0.8035, 0.7102], ["O", 0.4046, 0.6752, 0.6027], ["Sr", 0.6322, 0.295, 0.8665], ["O", 0.6752, 0.5299, 0.7504], ["O", 0.1772, 0.8361, 0.9614], ["Sr", 0.7693, 0.5606, 0.9152]]}, "definitions": "The barrier for holes is the channel's valence edge less the insulator's, and that for electrons is the insulator's conduction edge less the channel's. By our own rule, the glass's valence edge passes over one filled level for every 20 anions, which in oxides usually puts it 0.2 to 0.7 eV under the highest, and with nitrogen can put it further. Its conduction edge passes over up to as many empty levels that are spread over fewer than ten atoms.", "run_times": ["r²SCAN and HSE06 on the channel's crystal (4 atoms): 11 s on 16 vCPUs (Intel Xeon).", "melt, quench and vibrations of the glass with PET-MAD, 6 runs (99 atoms): 1,727 to 2,499 s each on 4 vCPUs (AMD EPYC).", "r²SCAN relaxation of the glass in the DFT code, 6 runs (99 atoms): 224 to 1,028 s each on 16 vCPUs (AMD EPYC, Intel Xeon).", "levels of the glass in the DFT code, once with HSE06 and twice with dielectric-dependent PBE0, 6 runs (99 atoms): 492 to 1,170 s each on 16 vCPUs (AMD EPYC, Intel Xeon).", "melt and quench of the insulator on the channel with PET-MAD, 10 runs (283 atoms): 1,116 to 3,912 s each on 16 vCPUs (AMD EPYC).", "r²SCAN relaxation of the stack in the DFT code, 10 runs (373 atoms): 439 to 1,441 s each on 16 vCPUs (Intel Xeon)."]}